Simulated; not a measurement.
{"step": "IrCp(CO)2* + O* → Ir(CO)2* + cyclo[CH(O)CHCHCHCH]*", "abbreviations": {"Cp": "cyclopentadienyl, C5H5"}, "face": "Ir(211)", "about": "Part of a network of reactions for the thermal atomic layer deposition of Ir on itself. The slab was cut from the crystal at rev-vdW-DF2's lattice (a = 3.859 Å), and is 8.5 Å thick, with its lowest 50% of atoms held. It has (111) terraces three atoms wide, between (100) steps. In rev-vdW-DF2's tests of this slab with Cl, CO and an adatom, a finer k-mesh than the energies' moved an energy of adsorption by up to 0.008 eV (0.4%), a wider cell (where the site was the same) by 0.009 eV (0.5%), and more held layers by 0.02 eV (1.2%), where the percentages are of those energies' mean size.", "method": "Plane-wave PAW DFT in our DFT code. rev-vdW-DF2 made the structures and vibrations, from starts that learned potentials proposed, and r²SCAN+rVV10, optB88-vdW and RPBE are single points on those structures. optB88-vdW is close kin to rev-vdW-DF2, so their agreement shows little, and RPBE has no dispersion, so it binds large fragments too weakly. A star marks what is adsorbed. Each fragment is alone in its cell on a clean face, where a film that grows is crowded and rough. Energies are electronic, with no zero-point energy unless they say so. The slab is Ir120, with its lowest 60 atoms held, in a cell of 1.82 nm² by 25 Å, with a dipole correction. Its k-mesh is 2×2 shifted for structures and 2×2 shifted for energies, which are extrapolated from a Gaussian smearing of 0.2 eV. Each energy had a search for lower electronic states. rev-vdW-DF2's also tested for a magnet, and the other methods have spin only where it found one. Wavenumbers are with the slab held still, so by the reduced mass the stretch of a bond to one of its atoms is too low, by up to about half where that atom is much the lighter. Reactants and products are each at their lowest found, and apart, from runs that aren't among those timed here. For a metal complex that any cycle doses, a whole silane, H2, O2, O3 and N2O, that is only among the forms in which it lands from the gas. Atoms count as bonded within 1.22 times the sum of their covalent radii plus 0.1 Å, and hollows of different stacking aren't told apart.", "search": "The learned potential PET-MAD began 64 scans, and refined the lowest. Another learned potential climbed from 32 copies of the lowest tops. DFT tried 1 of the lowest paths, and a lower one may exist. Moves between sites and conformers are taken to be faster than the step. One calculator jumped between all these structures, which is the likely cause of any warning on its trajectory's energy.", "known_errors": ["Against 15 barriers of small molecules on Ru, Rh, Ir and NiAl, derived from measurements (three are those of functionals that match molecular beams, one of them RPBE), the mean absolute error was 0.41 eV (46% of the mean size) in rev-vdW-DF2, 0.50 (55%) in r²SCAN+rVV10, 0.35 (39%) in optB88-vdW and 0.16 (18%) in RPBE. On average rev-vdW-DF2 put the 7 from the gas 0.56 eV (77%) too low, the 5 splittings on the surface 0.29 eV (31%) too low and the 3 recombinations 0.28 eV (22%) too high. In rev-vdW-DF2, 29 differences between them of over 0.2 eV (0.87 on average) were 58% off, and 86% had the right sign. So rev-vdW-DF2 missed our pass mark (0.2 eV and 25%, with differences under 50% off and 85% right in sign). RPBE met it. Trends between faces are barely tested. No measured case had a halogen, a precursor or a large ligand, or was on Mo or a silicide.", "In all 26 whole reactions that were checked against tabulated enthalpies (of metal halides, carbonyls and RuO₄), all four methods put the way from the gaseous precursor to the film too far uphill, by a mean 1.6 to 1.9 eV a molecule (47% to 57% of the mean size). Their spread doesn't show this error, and how it's shared among the steps is unknown.", "A random 162 steps were searched again on PET-MAD alone, about three times as hard and from another seed. In rev-vdW-DF2 its top was over 0.1 eV lower (about 14% of a typical barrier) in 24, and that much higher in 11. Only 10 of the lower ones were converged saddles that lead to the products, and those were at most 0.5 eV lower.", "As a test of the program alone, VASP made r²SCAN+rVV10 single points on the same structures for 1099 steps of smaller fragments without spin. Its barriers differed from our DFT code's by a mean 0.004 eV (0.6% of their mean size), and by at most 0.03."], "outcome": "On the lowest proposed path DFT couldn't converge this step's saddle, so the barrier is only an estimate, which may be too high or too low. The top is no stationary point: DFT relaxed it with its reacting coordinates held where PET-MAD's path was highest, and with springs on any other bond within the adsorbate that was about to part. ", "reaction_energy_eV": {"rev-vdW-DF2": 0.08, "r²SCAN+rVV10": 0.07, "optB88-vdW": 0.08, "RPBE": -0.15, "range": "0.23 eV, of values near zero (0.01 eV without RPBE)", "signs": "differ, but only by RPBE's"}, "in_rev-vdW-DF2": {"apart": {"IrCp(CO)2*": "Ir to 5 Ir; C to 1 Ir (×5)", "O*": "O to 2 Ir", "Ir(CO)2*": "Ir to 5 Ir; C to 1 Ir", "cyclo[CH(O)CHCHCHCH]*": "O to 1 Ir; C to 1 Ir (×4)"}, "at_the_top": {"bonds_to_the_slab_Å": {"Ir1–Ir(s)": [2.5, 2.77, 2.77, 3.0], "C2–Ir(s)": [2.19], "C4–Ir(s)": [2.19], "C6–Ir(s)": [2.13], "C8–Ir(s)": [2.17], "C12–Ir(s)": [2.0], "C14–Ir(s)": [2.01], "O16–Ir(s)": [2.06, 2.09, 2.12]}, "own_bonds_Å": {"C2–C4": 1.45, "C4–C6": 1.49, "C6–C8": 1.45, "C2–C10": 1.45, "C8–C10": 1.45, "Ir1–C12": 2.01, "C12–O13": 1.19, "Ir1–C14": 1.99, "C14–O15": 1.19}, "bader_charge_e": -1.11, "bader_charges_e": {"Ir1": 0.22, "C2": -0.09, "C4": -0.09, "C6": -0.09, "C8": -0.1, "C10": 0.05, "C12": 0.71, "O13": -1.06, "C14": 0.76, "O15": -1.07, "O16": -0.78}, "work_function_eV": {"clean": 5.53, "with_it": 5.31}, "d_band_centre_of_the_bonded_atoms_when_clean_eV": -2.14, "largest_move_of_a_slab_atom_Å": 0.22, "wavenumbers_cm-1": "75i 19i 52 53 100 117 130 160 195 211 280 315 344 366 368 371 387 406 414 429 436 501 586 608 748 760 795 809 832 866 924 948 967 994 1026 1034 1228 1263 1269 1331 1359 1737 1750 3088 3097 3102 3121 3146"}}, "notes": ["Whatever has over nine atoms other than H is in a wider cell than the rest. Each energy is taken against its own cell's clean slab."], "doubts": ["Some of these results are doubtful; see the notes after them."], "notes_on_the_results": {"doubts": ["IrCp(CO)2* has a ring that lies on the slab, and holds its Ir by only one carbon, so it's well on the way to splitting.", "IrCp(CO)2* has a pose 0.35 eV lower in rev-vdW-DF2 that counts as broken, though its Ir–C distance is only 2.79 Å, so its energy depends on where a bond is taken to end."]}, "run_times": ["a search for a fragment's poses with the learned potential PET-MAD (135 atoms): 1,987 s on 16 vCPUs (AMD EPYC).", "a search for a step's saddles with the learned potential PET-MAD (136 atoms): 6,782 s on 16 vCPUs (Intel Xeon).", "rev-vdW-DF2 search for a saddle and its ends in our DFT code, with the learned potential PET-MAD choosing the steps (136 atoms): 14,524 s on 16 vCPUs (AMD EPYC).", "rev-vdW-DF2 relaxation of a slab in our DFT code (120 atoms): 117 s on 16 vCPUs (AMD EPYC).", "rev-vdW-DF2 single point on a slab in our DFT code, with a search for lower electronic states, 3 runs (120 to 136 atoms): 74 to 692 s each on 16 vCPUs (AMD EPYC).", "r²SCAN+rVV10 single point on a slab in our DFT code, with a search for lower electronic states, 2 runs (120 to 136 atoms): 294 to 900 s each on 16 vCPUs (AMD EPYC, Intel Xeon).", "optB88-vdW single point on a slab in our DFT code, with a search for lower electronic states, 2 runs (120 to 136 atoms): 106 to 140 s each on 16 vCPUs (AMD EPYC).", "RPBE single point on a slab in our DFT code, with a search for lower electronic states, 2 runs (120 to 136 atoms): 81 to 92 s each on 16 vCPUs (AMD EPYC).", "searches for saddles and their ends with a learned potential, and not DFT (136 atoms): 45 s on one shared H100.", "rev-vdW-DF2 force constants of an adsorbate by finite differences in our DFT code, 3 runs (136 atoms): 1,857 to 3,127 s each on 16 vCPUs (AMD EPYC, Intel Xeon)."]}